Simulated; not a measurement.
{"formula": "C11H7ClN4O", "space_group": "P-1", "property": "spin–orbit splittings at the band edges", "method": {"name": "r²SCAN with spin–orbit coupling", "program": "dft", "known_error": "In our tests on 11 semiconductors with no atom heavier than tellurium, r²SCAN's split-off energies were typically 5% under the measured ones (in Carrier and Wei, arXiv:cond-mat/0403409), while its gaps are usually too narrow, and its spin splittings have had only one test against measurement (Sakano et al., arXiv:1205.3005)."}, "notes": ["The bands, and so the gap, were made self-consistent with spin–orbit coupling, with no atom moved.", "The crystal has an inversion, which with time reversal keeps every level twofold, so no band's spins are split.", "Coordinates of k are in the reciprocal axes of the conventional cell.", "The remaining notes are on the crystal's structure and ground state.", "In a crystal of molecules, the gap in r²SCAN+rVV10 was typically 35 to 45% narrower than by G₀W₀ in our tests."], "values": {"r²SCAN_gap_without_the_coupling_eV": 2.56, "r²SCAN_gap_with_the_coupling_eV": 2.56, "valence_top_at": "near k = (0.27, 0.17, −0.04)", "conduction_bottom_at": "zone-boundary point k = (0.5, 0.5, 0)", "valence_spin_splitting_meV": 0, "valence_spin_splitting_coefficient_α_eV_Å": 0, "conduction_spin_splitting_meV": 0, "conduction_spin_splitting_coefficient_α_eV_Å": 0}, "structure": {"cell": {"a": 5.836, "b": 8.808, "c": 10.063, "alpha": 82.16, "beta": 82.34, "gamma": 81.74}, "sites": [["C", "2i", 0.0061, 0.2699, 0.0671], ["C", "2i", 0.0007, 0.842, 0.3719], ["C", "2i", 0.0682, 0.7266, 0.7938], ["C", "2i", 0.1171, 0.8172, 0.0053], ["C", "2i", 0.1352, 0.2699, 0.79], ["C", "2i", 0.1361, 0.8813, 0.2377], ["C", "2i", 0.1912, 0.3439, 0.0038], ["C", "2i", 0.2615, 0.3457, 0.865], ["C", "2i", 0.2925, 0.3483, 0.552], ["C", "2i", 0.3145, 0.9642, 0.2124], ["C", "2i", 0.4604, 0.4151, 0.8074], ["H", "2i", 0.1007, 0.0547, 0.5901], ["H", "2i", 0.1087, 0.7847, 0.4494], ["H", "2i", 0.2108, 0.3568, 0.4596], ["H", "2i", 0.2849, 0.4019, 0.0636], ["H", "2i", 0.2947, 0.4641, 0.5779], ["H", "2i", 0.4103, 0.9936, 0.1158], ["H", "2i", 0.4703, 0.2902, 0.5341], ["O", "2i", 0.2762, 0.8913, 0.9559], ["N", "2i", 0.0385, 0.8123, 0.1436], ["N", "2i", 0.1327, 0.7214, 0.6804], ["N", "2i", 0.1539, 0.2617, 0.6586], ["N", "2i", 0.3714, 0.5295, 0.2335], ["Cl", "2i", 0.4056, 0.0362, 0.3446]], "relaxed_in": "r²SCAN+rVV10", "starting_structure": "a measured one from the Crystallography Open Database"}, "ground_state": {"method": "r²SCAN+rVV10", "program": "dft", "energy_above_hull_meV_per_atom": 342, "magnetic_order": "none"}, "notes_on_the_results": {"notes": ["Without the coupling, neither edge is a threefold level that lies clear of the other bands, so no split-off energy is given."]}, "run_times": {"this_property": ["r²SCAN single point, 2 runs (48 atoms): 7 s (24 k-points) and 17 s (84 k-points) on 16 vCPUs (AMD EPYC).", "r²SCAN single point with band energies, 3 runs (48 atoms, 24 k-points): from 9 s (bands at 15 k-points) to 23 s (bands at 86 k-points) on 16 vCPUs (AMD EPYC), summing to 48 s.", "r²SCAN+SOC single point with band energies (48 atoms, 24 k-points, with a search for the band edges over many further k-points): 25 s on 16 vCPUs (AMD EPYC).", "Together these used 26 vCPU-minutes."]}}